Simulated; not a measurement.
{"film": "amorphous In–Zn oxide (In:Zn = 2:1)", "defect": "an oxygen vacancy", "method": "Plane-wave PAW DFT in VASP 6.6.1, with the potentials In_d, Ga_d_GW, Zn, O and H, at 450 eV, in a periodic amorphous cell of about 72 metal atoms, made self-consistent at the one k-point (¼, ¼, ¼). Each run begins with a rough one in PBEsol, which in a charged cell gives a BRMIX warning, as it starts from neutral atoms. Every run is a single point at a structure that r²SCAN relaxed in our DFT code, in a cell that a learned potential had quenched. A defect's structure is a minimum from a search about one site. It needn't be the lowest there, nor its charge the stable one. The cell has one defect for about 100 O, and a uniform background cancels any charge. Its O are matched to the perfect film's by the least movement, which also names any vacant site, and a distance from the defect is from the nearest of that site and its H. The O K edge is the absorption of X-rays by one O's 1s electron, in the dipole approximation, as the mean of three polarisations. The cell is made self-consistent, without spin, with a whole 1s electron or half of one taken from that O and from the cell, in the meta-GGA r²SCAN or LAK. With that density held, the empty levels are found at four special k-points. A line's energy is its level, plus the cost in total energy of the whole hole in the same functional, plus one constant for each method, which puts crystalline ZnO's highest peak at 537.6 eV, the median of seven published spectra, which span 1.1 eV. Lines are Gaussians, 1 eV wide at half height, and there are no vibrations or excitations of a second electron. Everything is for 528 to 548 eV. The edge is where the cross-section first reaches 0.25 Mb, the mean energy is weighted by it, and a peak is a maximum that stands out by 3% of the highest. An initial-state shift is the depth of r²SCAN's 1s level with no hole, less the mean in the perfect cell. For that, the levels of the half of the atoms that lie furthest from the defect are aligned with the perfect cell's. The O is the hydroxyl's, or at a vacancy the one within 4 Å whose level the vacancy changes most, up or down. It's compared with the O at the same site of the perfect film. A film's spectrum would be the mean over all its O. In, Ga and Zn count as bonded to O within 2.65, 2.35 and 2.5 Å, and to H within 2.45, 2.2 and 2.25, and H to O within 1.3. Sites with no such form, which can be most of them, give no value. Two sites that lead to one form count once, and a quantity is over those that have it in all its methods.", "film's_making": "The film is modelled by 8 cubic, periodic and stoichiometric cells of 168 atoms, with no surface and no hydrogen of their own. A learned potential cooled each from a melt, at 30 K/ps from 1,900 to 700 K, at no pressure. Most compositions were cooled more slowly, but those like this one then tend to crystallise. r²SCAN relaxed the cells to zero pressure, though a cube keeps a shear stress of about 1 GPa, and aged them: it put a vacancy (neutral, and +2) or a proton at each O, or a hydride beside each metal atom, relaxed, undid that and relaxed again, and kept any form that was over 0.04 eV lower with no O–O or metal–metal bond. A wider search can still find lower ones. A sputtered or ALD film isn't made so, and its structure may differ.", "known_errors": "At three sites in r²SCAN with a whole hole, a 3×3×3 mesh in place of the four k-points changed the cross-section by 1% on average, and moved the edge and peaks by at most 0.1 eV, though a faint peak can come or go. No larger cell was tried, and no second code has repeated a spectrum.", "lab_check": "Six measured peaks of crystalline β-Ga₂O₃, In₂O₃ and Mg(OH)₂ were compared with our nearest ones. On the scale that we had fixed beforehand, from the highest peaks of ZnO and MgO, r²SCAN's with a whole hole were 1.0 eV off on average, or 30% of the peaks' spacing, which misses our bar of 15%. That matched different peaks of MgO, so after seeing the spectra we set the scale here on ZnO alone. On it the miss is 0.5 eV (15%) with a whole hole in either functional, which is no fresh test. Half a hole does as well on the oxides, but gives no separate first peak in the hydroxide. The heights weren't checked, and we found no measured spectrum of a film like these or of a defect.", "summary_of": "O K edges", "density_g/cm³": 6.48, "cells": 8, "the change from the perfect film in the edge of the most changed O within 4 Å at charge +2, in eV": {"values": 35, "how_many_of_those_are_of_a_form_that": {"lies over another that a wider search found at its site": 11, "leaves a lasting rearrangement of the film": 13, "relaxes to another structure in HSE06": 1}, "mean": {"r²SCAN, whole hole": -0.22, "r²SCAN, half a hole": -0.25, "LAK, whole hole": -0.26}, "standard_deviation": {"r²SCAN, whole hole": 0.36, "r²SCAN, half a hole": 0.38, "LAK, whole hole": 0.38}, "least": {"r²SCAN, whole hole": -1.2, "r²SCAN, half a hole": -1.12, "LAK, whole hole": -1.45}, "most": {"r²SCAN, whole hole": 0.49, "r²SCAN, half a hole": 0.47, "LAK, whole hole": 0.43}, "mean_by_the_atom's_neighbours,_or_for_a_hydroxyl's_H_by_its_O's": {"In2Zn (4 values)": {"r²SCAN, whole hole": -0.25, "r²SCAN, half a hole": -0.25, "LAK, whole hole": -0.26}, "In2Zn2 (3 values)": {"r²SCAN, whole hole": -0.2, "r²SCAN, half a hole": -0.18, "LAK, whole hole": -0.22}, "In3 (4 values)": {"r²SCAN, whole hole": -0.3, "r²SCAN, half a hole": -0.27, "LAK, whole hole": -0.36}, "In3Zn (9 values)": {"r²SCAN, whole hole": -0.14, "r²SCAN, half a hole": -0.23, "LAK, whole hole": -0.18}, "In4 (12 values)": {"r²SCAN, whole hole": -0.31, "r²SCAN, half a hole": -0.34, "LAK, whole hole": -0.36}}}, "the change from the perfect film in the edge of the most changed O within 4 Å at charge 0, in eV": {"values": 23, "how_many_of_those_are_of_a_form_that": {"is shallow in r²SCAN, and may ionise in a larger cell": 9, "leaves a lasting rearrangement of the film": 7, "relaxes to another structure in HSE06": 2}, "mean": {"r²SCAN, whole hole": -0.3, "r²SCAN, half a hole": -0.39, "LAK, whole hole": -0.31}, "standard_deviation": {"r²SCAN, whole hole": 0.37, "r²SCAN, half a hole": 0.45, "LAK, whole hole": 0.38}, "mean_by_the_atom's_neighbours,_or_for_a_hydroxyl's_H_by_its_O's": {"In3 (7 values)": {"r²SCAN, whole hole": -0.46, "r²SCAN, half a hole": -0.6}, "In3Zn (6 values)": {"r²SCAN, whole hole": -0.13, "r²SCAN, half a hole": -0.18, "LAK, whole hole": -0.13}, "In4 (5 values)": {"r²SCAN, whole hole": -0.39, "LAK, whole hole": -0.4}}}, "the change from the perfect film in the mean energy of the most changed O within 4 Å at charge +2, in eV": {"values": 35, "how_many_of_those_are_of_a_form_that": {"lies over another that a wider search found at its site": 11, "leaves a lasting rearrangement of the film": 13, "relaxes to another structure in HSE06": 1}, "mean": {"r²SCAN, whole hole": -0.13, "r²SCAN, half a hole": -0.19, "LAK, whole hole": -0.16}, "standard_deviation": {"r²SCAN, whole hole": 0.23, "r²SCAN, half a hole": 0.24, "LAK, whole hole": 0.23}, "least": {"r²SCAN, whole hole": -0.75, "r²SCAN, half a hole": -0.88, "LAK, whole hole": -0.75}, "most": {"r²SCAN, whole hole": 0.42, "r²SCAN, half a hole": 0.39, "LAK, whole hole": 0.41}, "mean_by_the_atom's_neighbours,_or_for_a_hydroxyl's_H_by_its_O's": {"In2Zn (4 values)": {"r²SCAN, whole hole": -0.27, "r²SCAN, half a hole": -0.31, "LAK, whole hole": -0.29}, "In2Zn2 (3 values)": {"r²SCAN, whole hole": 0.13, "r²SCAN, half a hole": 0.05, "LAK, whole hole": 0.12}, "In3 (4 values)": {"r²SCAN, whole hole": 0.03, "r²SCAN, half a hole": -0.02, "LAK, whole hole": -0.01}, "In3Zn (9 values)": {"r²SCAN, whole hole": -0.07, "r²SCAN, half a hole": -0.11, "LAK, whole hole": -0.08}, "In4 (12 values)": {"r²SCAN, whole hole": -0.25, "r²SCAN, half a hole": -0.33, "LAK, whole hole": -0.27}}}, "the change from the perfect film in the mean energy of the most changed O within 4 Å at charge 0, in eV": {"values": 23, "how_many_of_those_are_of_a_form_that": {"is shallow in r²SCAN, and may ionise in a larger cell": 9, "leaves a lasting rearrangement of the film": 7, "relaxes to another structure in HSE06": 2}, "mean": {"r²SCAN, whole hole": -0.09, "r²SCAN, half a hole": -0.2, "LAK, whole hole": -0.1}, "standard_deviation": {"r²SCAN, whole hole": 0.15, "r²SCAN, half a hole": 0.17, "LAK, whole hole": 0.15}, "least": {"r²SCAN, whole hole": -0.43, "r²SCAN, half a hole": -0.62, "LAK, whole hole": -0.43}, "most": {"r²SCAN, whole hole": 0.13, "r²SCAN, half a hole": 0.08, "LAK, whole hole": 0.13}, "mean_by_the_atom's_neighbours,_or_for_a_hydroxyl's_H_by_its_O's": {"In3 (7 values)": {"r²SCAN, whole hole": -0.02, "r²SCAN, half a hole": -0.18, "LAK, whole hole": -0.02}, "In3Zn (6 values)": {"r²SCAN, whole hole": -0.11, "r²SCAN, half a hole": -0.17, "LAK, whole hole": -0.12}, "In4 (5 values)": {"r²SCAN, whole hole": -0.14, "r²SCAN, half a hole": -0.24, "LAK, whole hole": -0.14}}}, "the edge of the most changed O within 4 Å at charge +2, in eV": {"values": 35, "how_many_of_those_are_of_a_form_that": {"lies over another that a wider search found at its site": 11, "leaves a lasting rearrangement of the film": 13, "relaxes to another structure in HSE06": 1}, "mean": {"r²SCAN, whole hole": 531.26, "r²SCAN, half a hole": 531.05, "LAK, whole hole": 531.17}, "standard_deviation": {"r²SCAN, whole hole": 0.27, "r²SCAN, half a hole": 0.26, "LAK, whole hole": 0.29}, "least": {"r²SCAN, whole hole": 530.71, "r²SCAN, half a hole": 530.63, "LAK, whole hole": 530.43}, "most": {"r²SCAN, whole hole": 531.94, "r²SCAN, half a hole": 531.76, "LAK, whole hole": 531.85}, "mean_by_the_atom's_neighbours,_or_for_a_hydroxyl's_H_by_its_O's": {"In2Zn (4 values)": {"r²SCAN, whole hole": 531.16, "r²SCAN, half a hole": 530.96, "LAK, whole hole": 531.08}, "In2Zn2 (3 values)": {"r²SCAN, whole hole": 531.32, "r²SCAN, half a hole": 531.11, "LAK, whole hole": 531.22}, "In3 (4 values)": {"r²SCAN, whole hole": 531.07, "r²SCAN, half a hole": 530.95, "LAK, whole hole": 530.98}, "In3Zn (9 values)": {"r²SCAN, whole hole": 531.35, "r²SCAN, half a hole": 531.11, "LAK, whole hole": 531.28}, "In4 (12 values)": {"r²SCAN, whole hole": 531.22, "r²SCAN, half a hole": 531.01, "LAK, whole hole": 531.13}}}, "the edge of the most changed O within 4 Å at charge 0, in eV": {"values": 23, "how_many_of_those_are_of_a_form_that": {"is shallow in r²SCAN, and may ionise in a larger cell": 9, "leaves a lasting rearrangement of the film": 7, "relaxes to another structure in HSE06": 2}, "mean": {"r²SCAN, whole hole": 531.11, "r²SCAN, half a hole": 530.84, "LAK, whole hole": 531.06}, "standard_deviation": {"r²SCAN, whole hole": 0.46, "r²SCAN, half a hole": 0.52}, "most": {"r²SCAN, whole hole": 532.2, "r²SCAN, half a hole": 532.12, "LAK, whole hole": 532.21}, "mean_by_the_atom's_neighbours,_or_for_a_hydroxyl's_H_by_its_O's": {"In3 (7 values)": {"r²SCAN, whole hole": 530.73, "r²SCAN, half a hole": 530.4, "LAK, whole hole": 530.68}, "In3Zn (6 values)": {"r²SCAN, whole hole": 531.56, "r²SCAN, half a hole": 531.35, "LAK, whole hole": 531.53}, "In4 (5 values)": {"r²SCAN, whole hole": 531.07, "r²SCAN, half a hole": 530.75, "LAK, whole hole": 531.03}}}, "the mean energy of the most changed O within 4 Å at charge +2, in eV": {"values": 35, "how_many_of_those_are_of_a_form_that": {"lies over another that a wider search found at its site": 11, "leaves a lasting rearrangement of the film": 13, "relaxes to another structure in HSE06": 1}, "mean": {"r²SCAN, whole hole": 538.2, "r²SCAN, half a hole": 538.27, "LAK, whole hole": 538.17}, "standard_deviation": {"r²SCAN, whole hole": 0.19, "r²SCAN, half a hole": 0.23, "LAK, whole hole": 0.18}, "least": {"r²SCAN, half a hole": 537.75, "LAK, whole hole": 537.8}, "most": {"r²SCAN, half a hole": 538.68}, "mean_by_the_atom's_neighbours,_or_for_a_hydroxyl's_H_by_its_O's": {"In2Zn (4 values)": {"r²SCAN, whole hole": 538.24, "r²SCAN, half a hole": 538.31, "LAK, whole hole": 538.18}, "In2Zn2 (3 values)": {"r²SCAN, whole hole": 538.35, "r²SCAN, half a hole": 538.45, "LAK, whole hole": 538.3}, "In3 (4 values)": {"r²SCAN, whole hole": 538.32, "r²SCAN, half a hole": 538.36, "LAK, whole hole": 538.29}, "In3Zn (9 values)": {"r²SCAN, whole hole": 538.17, "r²SCAN, half a hole": 538.25, "LAK, whole hole": 538.14}, "In4 (12 values)": {"r²SCAN, whole hole": 538.11, "r²SCAN, half a hole": 538.14, "LAK, whole hole": 538.09}}}, "the mean energy of the most changed O within 4 Å at charge 0, in eV": {"values": 23, "how_many_of_those_are_of_a_form_that": {"is shallow in r²SCAN, and may ionise in a larger cell": 9, "leaves a lasting rearrangement of the film": 7, "relaxes to another structure in HSE06": 2}, "mean": {"r²SCAN, whole hole": 538.12, "r²SCAN, half a hole": 538.12, "LAK, whole hole": 538.1}, "standard_deviation": {"r²SCAN, whole hole": 0.19, "r²SCAN, half a hole": 0.24, "LAK, whole hole": 0.18}, "most": {"r²SCAN, whole hole": 538.63, "r²SCAN, half a hole": 538.83, "LAK, whole hole": 538.6}, "mean_by_the_atom's_neighbours,_or_for_a_hydroxyl's_H_by_its_O's": {"In3 (7 values)": {"r²SCAN, whole hole": 538.12, "r²SCAN, half a hole": 538.02, "LAK, whole hole": 538.1}, "In3Zn (6 values)": {"r²SCAN, whole hole": 538.13, "r²SCAN, half a hole": 538.23, "LAK, whole hole": 538.11}, "In4 (5 values)": {"r²SCAN, whole hole": 537.98, "r²SCAN, half a hole": 537.98, "LAK, whole hole": 537.98}}}}